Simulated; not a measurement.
{"formula": "La8Si5Bi", "space_group": "I-4", "property": "optical response and colour of a metal", "method": {"name": "r²SCAN", "program": "dft", "known_error": "In our tests on 21 metals, its reflectance near 633 nm missed the measured one by 4 percentage points in the median, but by 19 to 28 in copper, TiN and AuAl₂, and in an earlier test by 38 in VN."}, "notes": ["The spectrum is that of independent particles, without local fields or spin–orbit coupling. The free electrons' damping isn't calculated, but taken as 0.1 eV. The transitions between bands are smeared by 0.1 eV, and their lifetimes, which would smooth peaks and dips, are left out.", "A reflectance is a flat surface's at normal incidence, and the colour is that of its mirror reflection in daylight. They and ε are means over polarisations. The film is free-standing and has that mean ε, and the sunlight is AM1.5G. The sphere is far smaller than the wavelength, and a value for a range is a mean over photon energy.", "r²SCAN misplaces the f levels of La, so the transitions from or to them are unreliable.", "The lowest plasmon is taken as the first energy at which ε₁ rises through zero with an ε₂ under 2, or under 5 if that zero is sharp. The strongest peak of energy loss can lie far higher. Over 8 eV ε₁ often grazes zero, so the plasmon can be many eV wide, and another zero could have counted. Its energy hasn't been tested against measurement."], "values": {"unscreened_plasma_energy_of_free_electrons_eV": 1.34, "least_unscreened_plasma_energy_over_polarisations_eV": 0.95, "polarisation_of_plasmon_and_onset": "along c", "lowest_plasmon_eV": 12.97, "interband_onset_eV": null, "reflectance_percent": {"450 nm": 44, "550 nm": 43, "633 nm": 43, "650 nm": 44}, "permittivity_at_633_nm": {"ε1": 5.8, "ε2": 14}, "interband_ε2": {"0.5 eV": 18, "0.75 eV": 23, "1 eV": 26, "1.25 eV": 22, "1.5 eV": 18, "2 eV": 14, "3 eV": 14, "5 eV": 8.0}, "colour_CIELAB": {"L*": 72, "a*": 0, "b*": -1, "C*": 1}, "sunlight_absorbed_by_an_opaque_piece_percent": 53, "daylight_through_a_10_nm_film_percent": 30, "width_of_hyperbolic_range_eV": 0.0, "absorption_of_a_small_sphere_in_water_um2_per_um3": {"400 to 700 nm": 14, "700 to 1350 nm": 5.7}, "mean_interband_ε2_from_800_to_2500_nm": 22}, "structure": {"cell": {"a": 9.452, "c": 9.412}, "sites": [["La", "8g", 0.0657, 0.3122, 0.9356], ["La", "8g", 0.0694, 0.169, 0.3126], ["Si", "2a", 0, 0, 0], ["Si", "8g", 0.1263, 0.2496, 0.6238], ["Bi", "2c", 0, 0.5, 0.25]], "relaxed_in": "r²SCAN", "starting_structure": "a guess, made by putting other elements into a known structure and scaling its cell"}, "ground_state": {"method": "r²SCAN", "program": "dft", "energy_above_hull_meV_per_atom": 10, "magnetic_order": "none"}, "notes_on_the_results": {"notes": ["The free electrons' plasma energy is 1.34 eV (1.0 across c and 1.9 along c). The plasmon is given for light polarised along c, where the crystal conducts best. That polarisation's ε₁ first rises through zero at 0.42 eV, but with an ε₂ of 24 that is too damped to count as a plasmon. The lowest zero that is sharp, or has little loss, is the plasmon at 12.97 eV.", "Up to 8 eV, the mean ε₂ of the transitions between bands has a local peak of 28 at 0.9 eV. For light polarised along c, the ε₂ of the transitions between bands is already over 1 at 0.3 eV, the lowest energy that is looked at, so no onset is given. A clear window, in which it stays under 1 just above the plasmon, is looked for only where the plasmon lies under 5 eV.", "At 633 nm, depending on the polarisation, it reflects 44% across c and 42% along c, a contrast of 2 points.", "The absorption of a small sphere of it in water has no strong, clear peak between 0.5 and 5 eV, but rises to 57 μm² per μm³ by 5 eV. The sphere's plasmon needs ε₁ near −3.5 and a small ε₂.", "From 4.82 eV to 5.10 eV, ε₁ is negative for one polarisation and positive for another, and that is the widest of several such stretches. But to count as hyperbolic it has to be larger in size than ε₂ in both, and no such range is 0.05 eV wide. Within that stretch it comes nearest at 4.92 eV, where ε is −0.34 + 8.2i across c and 0.25 + 7.8i along c."]}, "run_times": {"this_property": ["r²SCAN single point with independent-particle optics (14 atoms, 192 k-points, 273 bands, k·p interpolation between the k-points): 1.8 min on 16 vCPUs (AMD EPYC)."]}}